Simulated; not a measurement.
{"formula": "Cu3Zn(OH)6Cl2", "space_group": "R-3m", "property": "orbital make-up of the electronic states", "method": {"name": "r²SCAN+U (U = 3 eV on Cu), with Löwdin's projections of the states", "program": "our DFT code", "known_error": "In our tests on eleven compounds of Cr to Ni, VASP's U, which acts on other orbitals than our DFT code's, gave the d states 1 to 9 points more of the valence edge, in one made the lowest empty state another band's, and moved the d states' centre up by up to 0.4 eV and the anion's p down by up to 0.6 in the five where those were compared, while another choice of orbitals often changes a share by 10 to 60% of itself."}, "notes": ["Our DFT code projects the states on free atoms' orbitals, made orthogonal by Löwdin's method, and our own script averages over energy, so counts and shares are approximate.", "A shell's centre is the mean energy of the middle 80% of its filled states, over all its element's atoms, and its marks are the means around their 10% and 90% points. Its count includes its share of the bonds, so a formally empty shell has one too.", "What a shell has below the lowest energy that is counted, as in the 2s bands of N, O and F, is left out, so its count can be short.", "In our tests against measurement (in arXiv:1505.05245 and arXiv:2007.11150), r²SCAN put the d states of Zn and Cd 1.6 to 3.2 eV too high.", "Energies are from the valence-band top, and states are counted down to −12 eV, or −17 for Zn 3d. A shell may have gaps between its marks, so its centre is a mean and needn't be a level. Weight in a distant band can pull a mark far out, and the centre too.", "The U lowers the filled states of the shell that it acts on and raises the empty ones, so these figures depend on its size.", "The shares of the highest filled and the lowest empty state are means over any states that are degenerate with them. Those within 0.3 eV can differ, since a flatter band nearby can outweigh that state.", "The rest of the states lies in shells that aren't named, such as most elements' outer s, or in no orbital, as between the atoms. Most metals' empty p shells aren't projected on, so their neighbours' counts and shares take in part of that weight.", "The remaining notes are on the crystal's structure and ground state.", "A non-collinear magnetic order, of which none was calculated, may be lower.", "In our tests on ten oxides and oxychlorides of divalent Cu, the gap in r²SCAN with a U missed measured ones by 0.4 eV on average, and was from 1.0 too narrow to 0.4 too wide.", "r²SCAN+U can choose the wrong magnetic order, or give one to a crystal that really has none."], "caution": "The crystal's structure or ground state is in some doubt; see the notes after the results.", "values": {"filled_shells": {"Cu 3d": {"electrons_per_atom": 9.2, "centre_eV": -3.2, "lower_mark_eV": -5.4, "upper_mark_eV": -1.4}, "Zn 3d": {"electrons_per_atom": 10.0, "centre_eV": -4.05, "lower_mark_eV": -5.2, "upper_mark_eV": -2.1}, "O 2p": {"electrons_per_atom": 5.2, "centre_eV": -3.65, "lower_mark_eV": -6.9, "upper_mark_eV": -0.7}, "H 1s": {"electrons_per_atom": 0.3, "centre_eV": -6.04, "lower_mark_eV": -7.6, "upper_mark_eV": -2.6}, "Cl 3p": {"electrons_per_atom": 5.6, "centre_eV": -1.43, "lower_mark_eV": -3.4, "upper_mark_eV": -0.4}}, "shares_within_0.3_eV_of_the_valence_band_top_percent": {"O 2p": 52, "Cl 3p": 22, "Cu 3d": 20, "Zn 3d": 4, "the rest": 2}, "shares_within_0.3_eV_of_the_conduction_band_bottom_percent": {"Cu 3d": 71, "O 2p": 22, "Cl 3p": 1, "the rest": 6}, "shares_of_the_highest_filled_state_percent": {"O 2p": 69, "Cu 3d": 16, "Zn 3d": 8, "Cl 3p": 6, "the rest": 1}, "shares_of_the_lowest_empty_state_percent": {"Cu 3d": 73, "O 2p": 19, "Cl 3p": 1, "H 1s": 1, "the rest": 7}}, "structure": {"cell": {"a": 6.851, "c": 13.978}, "sites": [["Cu", "9d", 0.5, 0, 0.5], ["Zn", "3a", 0, 0, 0], ["O", "18h", 0.1272, 0.8728, 0.1058], ["H", "18h", 0.1313, 0.8687, 0.5897], ["Cl", "6c", 0, 0, 0.3079]], "relaxed_in": "r²SCAN+U (U = 3 eV on Cu)", "starting_structure": "a measured one from the Crystallography Open Database"}, "ground_state": {"method": "r²SCAN+U", "program": "our DFT code", "energy_above_hull_meV_per_atom": 0, "magnetic_order": "antiferromagnetic", "kind_of_order_is_decided_in_this_method": false}, "notes_on_the_results": {"notes": ["The remaining notes are on the crystal's structure and ground state.", "The magnetic order is undecided, since the lowest states are too close to rank with confidence.", "The gap depends on the order: in r²SCAN+U and on the same k-points, another state, with a net moment of 1.0 μB per formula unit, has a gap that is 0.26 eV narrower.", "In its magnetic order, a distortion shifts atoms by up to 0.02 Å, which is averaged out in the structure that is given.", "The electrons with a U may settle in several states, and this is the lowest that a search found in this cell."]}, "run_times": {"this_property": ["Our DFT code, r²SCAN+U single point with density of states (36 atoms, 48 k-points, 432-point k-mesh for the density of states, spin-polarised): 4.2 min on 16 vCPUs (AMD EPYC)."]}}